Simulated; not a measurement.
{"formula": "LiBrF6", "space_group": "C2/m", "property": "effective masses", "method": {"name": "r²SCAN+rVV10 without spin–orbit coupling or phonons, as the bare bands' conductivity masses, averaged over each edge's carriers at 300 K", "program": "The DFT code and BoltzTraP2 26.3.1", "known_error": "We have no test on bands as narrow as its holes', whose masses depend strongly on the functional, and whose real carriers often hop as small polarons, while in our tests the electrons' masses of 12 semiconductors were 8% off HSE06's."}, "notes": ["A carrier's mass is the harmonic mean over directions.", "The distance to the next band is the least at one k-point, among the states within 0.1 eV of the edge.", "Coordinates of k are in the reciprocal axes of the conventional cell.", "The remaining notes are on the crystal's structure and ground state.", "The gap of a halide in r²SCAN+rVV10 is typically 25 to 35% too narrow, by our tests."], "structure": {"cell": {"a": 4.901, "b": 8.411, "c": 4.883, "beta": 104.02}, "sites": [["Li", "2a", 0, 0, 0], ["Br", "2d", 0, 0.5, 0.5], ["F", "4i", 0.2502, 0, 0.735], ["F", "8j", 0.2249, 0.3489, 0.7364]], "relaxed_in": "r²SCAN+rVV10", "starting_structure": "a calculated one from the Alexandria database"}, "values": {"electron_mass_mₑ": 2.8, "electron_masses_by_direction_mₑ": {"at 3° from [101]": 1.3, "at 3° from [10−1]": 4.8, "along b": 15}, "electron_mass_within_layers_mₑ": 2.0, "electron_density_of_states_mass_mₑ": 7.6, "effective_density_of_conduction_states_at_300_K_per_cm3": 5.2e+20, "conduction_bottom_at": "near k = (0.42, 0.89, −0.39)", "distance_to_the_next_conduction_band_eV": 0.44, "hole_mass_mₑ": 4.4, "hole_masses_by_direction_mₑ": {"at 17° from [101]": 2.6, "at 17° from [10−1]": 5.1, "along b": 9.8}, "hole_mass_within_layers_mₑ": 3.5, "hole_density_of_states_mass_mₑ": 6.7, "effective_density_of_valence_states_at_300_K_per_cm3": 4.4e+20, "valence_top_at": "near k = (0.31, 0, 0.33)", "distance_to_the_next_valence_band_eV": 1.38}, "ground_state": {"method": "r²SCAN+rVV10", "program": "dft", "energy_above_hull_meV_per_atom": 58, "magnetic_order": "none"}, "notes_on_the_results": {"notes": ["The remaining notes are on the crystal's structure and ground state.", "An estimate puts this formula's other structure higher. It rests on a stored DFT result in the DFT code's r²SCAN, shifted by a fit to the scale of the DFT code's r²SCAN+rVV10. Only the shift depends on a structure that a learned potential relaxed."]}, "run_times": {"this_property": ["r²SCAN+rVV10 single point with band energies, 2 runs (8 atoms, 96 k-points): 6 s (bands at 2 k-points) and 11 s (bands at 159 k-points) on 4 vCPUs (Intel Xeon).", "r²SCAN+rVV10 single point with band energies, 4 runs (8 atoms, 96 k-points): from 6 s (bands at 277 k-points) to 8 s (bands at 320 k-points) on 16 vCPUs (Intel Xeon), summing to 27 s.", "BoltzTraP2, band interpolation and Boltzmann transport (8 atoms, 3 bands, 656 irreducible k-points): 8 s on 4 vCPUs (AMD EPYC).", "Together these used 8.9 vCPU-minutes."]}}